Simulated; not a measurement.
{"material": "IrGa on InGaAs₂(110)", "family": "metallic compounds on III–V and II–VI semiconductors", "design": {"semiconductor": "InGaAs2", "face": "(110)", "contact": "IrGa"}, "name": "IrGa on InGaAs₂(110)", "semiconductor": "InGaAs2", "semiconductor_face": "(110)", "contact": "IrGa", "contact_structure": "relaxed from COD 1523837", "contact_space_group": "Pm-3m", "spin": "none, so any magnetic order is left out", "terminating_element": null, "segregated_element": null, "method": "Periodic cells of alternating semiconductor and contact, each with two interfaces and its own orientation of the contact, which takes the strain. The learned potential PET-MAD chose each cell's endings and arrangement. Our DFT code then relaxed all but the semiconductor's middle in r²SCAN (with that build's own PAW datasets, at 570 eV). That build's own runs of the bulk crystals set its energies and levels against tables of the crystals' lattices, energies of formation and HSE06 band edges. Those tables and the comparison with measurements were made beforehand, with older builds of our DFT code. A barrier joins r²SCAN's Fermi level to the bulk's HSE06 band edges through the electrostatic potential in that middle, with spin–orbit coupling in the valence edge. It and the interface energy are means of the cell's two interfaces. The interface energy is against the bulk semiconductor and the strained contact, whose strain energy is the learned potential's, at the chemical potentials given, which are in the middle of any range that is left free, and against the pure element for any added atoms. That with no reservoir has each cell at the potentials that favour it least, of those that the two crystals allow with the difference between the two mixed elements held as given. A relaxation has settled once its forces are under 0.12 eV/Å and the next step promises under 0.03 eV, or once they are under 0.35 eV/Å and two steps have gained under 0.03 eV.", "check_against_measurements": {"summary": "This method failed its comparison with measurements on such contacts. Against 47 published barriers of cleanly laid contacts on III–V crystals, nearly all pure metals and two on an antimony-covered face, it was 0.30 eV off (root mean square), and 0.19 eV too low on average. The difference between two contacts on one crystal was 0.22 eV off, which is worse than the 0.17 eV of predicting none, though the difference between two semiconductors under one metal did beat that. These compounds, the ordered alloys and interface energies are unchecked. So these values are this method's, and aren't known to be a real contact's.", "properties": {}}, "notes": ["arsenic's chemical potential is against its layers as r²SCAN relaxed them, which lie much further apart than in grey arsenic", "every interface is clean and at 0 K; the search lets the outer 3 to 4 Å of each crystal mix, which for a reactive metal can take up most or all of the contact, as that may be only 11 Å thick", "the search is short and can miss the lowest arrangement, and the barriers have no image lowering or band bending", "the k-mesh is shifted to leave out the zone's centre, so states at a band's very edge aren't sampled; a negative barrier means that the Fermi level lies in the band, and its size is rough", "VASP supplied the band edges' small steps from the k-mesh to the true extrema, and the spin–orbit shift", "the two mixed elements' chemical potentials differ as the energies of formation of InAs and GaAs do, or as nearly as the contact allows", "InGaAs₂ is an ordered crystal, which stands for the alloy with equal parts"], "caution": "Some of these results are doubtful; see the notes after them.", "electron_barrier_eV": -0.09, "hole_barrier_eV": 0.61, "hse06_band_gap_eV": 0.52, "interface_energy_J_per_m2": 0.82, "interface_energy_with_no_reservoir_J_per_m2": 1.16, "values_are": "means over the cells", "cells_without_a_result": 0, "barrier_standard_error_eV": 0.14, "barrier_standard_error_is": "from these cells' scatter", "chemical_potentials_against_the_elements_eV": {"In": -0.36, "Ga": -0.49, "As": -0.36, "Ir": -0.37}, "cells": [{"contact_face": "(100)", "contact_strains_percent": [3.0, -2.2], "area_angstrom2": 73.8, "formula": "As39Ga58In21Ir32", "electron_barrier_eV": 0.05, "hole_barrier_eV": 0.47, "interface_energy_J_per_m2": 0.89, "k_mesh": [4, 2, 1], "largest_force_eV_per_angstrom": 0.106, "relaxation_settled": true, "thickest_mixed_layer_angstrom": 0.0, "contact_atoms": 72, "contact_atoms_over_3.6_angstrom_from_the_semiconductors": 56, "structure_from_the_learned_potential": {"lattice_angstrom": [[0.0, 5.92, 0.0], [-12.462, 0.0, 0.0], [6.218, -0.011, 41.983]], "species": ["Ga", "Ga", "Ga", "Ga", "Ga", "Ga", "Ga", "Ga", "Ir", "Ir", "Ir", "Ir", "Ir", "Ir", "Ir", "Ir", "Ga", "Ga", "Ga", "Ga", "Ga", "Ga", "Ga", "Ga", "As", "As", "In", "As", "In", "In", "Ga", "Ga", "Ga", "As", "As", "As", "As", "As", "As", "In", "In", "In", "Ga", "Ga", "Ga", "As", "As", "As", "As", "In", "As", "In", "As", "In", "Ga", "As", "Ga", "As", "Ga", "As", "As", "In", "As", "In", "As", "In", "Ga", "As", "Ga", "As", "Ga", "As", "As", "In", "As", "In", "As", "In", "Ga", "As", "Ga", "As", "Ga", "As", "As", "As", "As", "In", "In", "In", "Ga", "Ga", "Ga", "As", "As", "As", "As", "As", "As", "In", "In", "In", "Ga", "Ga", "Ga", "Ga", "Ga", "Ga", "Ga", "Ga", "Ir", "Ir", "Ir", "Ir", "Ir", "Ir", "Ir", "Ir", "Ga", "Ga", "Ga", "Ga", "Ga", "Ga", "Ga", "Ga", "Ir", "Ir", "Ir", "Ir", "Ir", "Ir", "Ir", "Ir", "Ga", "Ga", "Ga", "Ga", "Ga", "Ga", "Ga", "Ga", "Ir", "Ir", "Ir", "Ir", "Ir", "Ir", "Ir", "Ir"], "cartesian_positions_angstrom": [[-7.23, 5.052, -19.009], [-1.009, 5.052, -19.006], [-10.353, 5.045, -19.008], [-10.354, 2.101, -18.997], [-4.121, 5.041, -18.985], [-4.12, 2.087, -18.939], [-7.182, 2.088, -18.978], [-1.057, 2.086, -18.972], [-8.748, 3.561, -17.496], [-11.954, 3.561, -17.489], [-8.767, 0.64, -17.467], [-11.936, 0.636, -17.455], [-5.682, 3.603, -17.427], [-2.557, 3.604, -17.426], [-2.56, 0.546, -17.377], [-5.681, 0.548, -17.376], [-4.118, 2.123, -16.044], [-10.344, 5.016, -16.121], [-10.35, 2.038, -15.942], [-1.027, 2.055, -15.898], [-7.355, 5.06, -15.888], [-7.22, 2.056, -15.902], [-0.892, 5.059, -15.879], [-4.124, 5.073, -15.827], [-8.258, 4.685, -13.535], [-0.046, 4.663, -13.516], [-10.379, 3.004, -13.539], [-4.147, 4.345, -13.471], [-1.958, 2.779, -13.518], [-6.344, 2.79, -13.513], [-4.149, 5.843, -11.452], [-0.005, 5.962, -11.424], [-8.293, 5.965, -11.429], [-10.379, 1.411, -11.444], [-2.099, 1.321, -11.386], [-6.198, 1.323, -11.385], [-8.312, 4.565, -9.362], [-12.45, 4.564, -9.359], [-4.15, 4.553, -9.334], [-2.073, 2.974, -9.341], [-6.228, 2.974, -9.339], [-10.381, 2.97, -9.338], [-8.306, 5.917, -7.272], [-12.46, 5.918, -7.271], [-4.152, 5.93, -7.264], [-2.07, 1.364, -7.269], [-6.233, 1.364, -7.268], [-10.382, 1.36, -7.27], [-8.308, 4.557, -5.193], [-10.385, 2.96, -5.193], [-4.154, 4.557, -5.193], [-6.231, 2.96, -5.193], [-12.462, 4.557, -5.193], [-2.077, 2.96, -5.193], [-8.308, 0.0, -3.116], [-10.385, 1.363, -3.116], [-4.154, 0.0, -3.116], [-6.231, 1.363, -3.116], [-12.462, 0.0, -3.116], [-2.077, 1.363, -3.116], [-8.308, 4.557, -1.038], [-10.385, 2.96, -1.038], [-4.154, 4.557, -1.038], [-6.231, 2.96, -1.038], [-12.462, 4.557, -1.038], [-2.077, 2.96, -1.038], [-8.308, 0.0, 1.038], [-10.385, 1.363, 1.038], [-4.154, 0.0, 1.038], [-6.231, 1.363, 1.038], [-12.462, 0.0, 1.038], [-2.077, 1.363, 1.038], [-8.308, 4.557, 3.116], [-10.385, 2.96, 3.116], [-4.154, 4.557, 3.116], [-6.231, 2.96, 3.116], [-12.462, 4.557, 3.116], [-2.077, 2.96, 3.116], [-8.308, 0.0, 5.193], [-10.385, 1.363, 5.193], [-4.154, 0.0, 5.193], [-6.231, 1.363, 5.193], [-12.462, 0.0, 5.193], [-2.077, 1.363, 5.193], [-4.159, 4.546, 7.258], [-12.461, 4.564, 7.28], [-8.319, 4.564, 7.282], [-10.391, 2.971, 7.259], [-6.239, 2.97, 7.262], [-2.081, 2.969, 7.264], [-8.306, 5.964, 9.349], [-0.02, 5.96, 9.346], [-4.161, 5.844, 9.371], [-6.211, 1.322, 9.31], [-2.112, 1.319, 9.31], [-10.393, 1.409, 9.364], [-4.162, 4.34, 11.386], [-0.061, 4.657, 11.44], [-8.281, 4.688, 11.461], [-6.364, 2.795, 11.43], [-1.98, 2.772, 11.441], [-10.395, 3.0, 11.454], [-4.134, 5.066, 13.745], [-0.905, 5.054, 13.8], [-7.365, 5.055, 13.808], [-7.234, 2.051, 13.812], [-1.037, 2.052, 13.815], [-10.363, 2.032, 13.853], [-10.356, 5.006, 14.034], [-4.126, 2.117, 13.96], [-5.693, 0.545, 15.292], [-2.572, 0.541, 15.298], [-5.696, 3.598, 15.343], [-2.57, 3.601, 15.346], [-11.948, 0.63, 15.373], [-8.782, 0.634, 15.382], [-11.967, 3.555, 15.41], [-8.762, 3.554, 15.414], [-7.195, 2.077, 16.893], [-1.07, 2.077, 16.89], [-4.134, 2.077, 16.854], [-4.136, 5.033, 16.901], [-10.367, 2.091, 16.912], [-10.366, 5.038, 16.922], [-1.021, 5.044, 16.925], [-7.244, 5.045, 16.924], [-2.586, 3.558, 18.443], [-11.93, 3.552, 18.46], [-8.8, 3.552, 18.46], [-5.682, 3.558, 18.444], [-2.59, 0.601, 18.426], [-11.929, 0.603, 18.444], [-8.802, 0.603, 18.445], [-5.678, 0.601, 18.427], [-4.134, 5.04, 19.958], [-1.019, 5.043, 19.949], [-10.364, 5.04, 19.941], [-7.25, 5.043, 19.949], [-4.134, 2.077, 19.945], [-1.019, 2.074, 19.948], [-10.364, 2.077, 19.954], [-7.25, 2.074, 19.95], [-2.569, 3.552, 21.437], [-11.913, 3.559, 21.453], [-8.815, 3.558, 21.455], [-5.7, 3.552, 21.438], [-2.57, 0.603, 21.453], [-11.908, 0.601, 21.472], [-8.82, 0.601, 21.474], [-5.699, 0.603, 21.456]]}, "structure_relaxed_in_r2scan": {"lattice_angstrom": [[0.0, 5.92, 0.0], [-12.462, 0.0, 0.0], [6.215, -0.009, 41.926]], "species": ["Ga", "Ga", "Ga", "Ga", "Ga", "Ga", "Ga", "Ga", "Ir", "Ir", "Ir", "Ir", "Ir", "Ir", "Ir", "Ir", "Ga", "Ga", "Ga", "Ga", "Ga", "Ga", "Ga", "Ga", "As", "As", "In", "As", "In", "In", "Ga", "Ga", "Ga", "As", "As", "As", "As", "As", "As", "In", "In", "In", "Ga", "Ga", "Ga", "As", "As", "As", "As", "In", "As", "In", "As", "In", "Ga", "As", "Ga", "As", "Ga", "As", "As", "In", "As", "In", "As", "In", "Ga", "As", "Ga", "As", "Ga", "As", "As", "In", "As", "In", "As", "In", "Ga", "As", "Ga", "As", "Ga", "As", "As", "As", "As", "In", "In", "In", "Ga", "Ga", "Ga", "As", "As", "As", "As", "As", "As", "In", "In", "In", "Ga", "Ga", "Ga", "Ga", "Ga", "Ga", "Ga", "Ga", "Ir", "Ir", "Ir", "Ir", "Ir", "Ir", "Ir", "Ir", "Ga", "Ga", "Ga", "Ga", "Ga", "Ga", "Ga", "Ga", "Ir", "Ir", "Ir", "Ir", "Ir", "Ir", "Ir", "Ir", "Ga", "Ga", "Ga", "Ga", "Ga", "Ga", "Ga", "Ga", "Ir", "Ir", "Ir", "Ir", "Ir", "Ir", "Ir", "Ir"], "cartesian_positions_angstrom": [[-7.24, 5.048, -18.983], [-0.989, 5.046, -18.98], [-10.35, 5.052, -18.999], [-10.353, 2.1, -18.983], [-4.117, 5.038, -18.97], [-4.114, 2.083, -18.946], [-7.201, 2.092, -18.954], [-1.027, 2.091, -18.946], [-8.776, 3.576, -17.488], [-11.92, 3.578, -17.473], [-8.781, 0.65, -17.47], [-11.917, 0.644, -17.449], [-5.683, 3.595, -17.452], [-2.546, 3.597, -17.451], [-2.549, 0.544, -17.408], [-5.682, 0.55, -17.403], [-4.11, 2.09, -16.09], [-10.332, 5.052, -16.101], [-10.344, 2.05, -15.929], [-1.038, 2.046, -15.882], [-7.349, 5.06, -15.924], [-7.207, 2.048, -15.889], [-0.887, 5.058, -15.904], [-4.119, 5.041, -15.857], [-8.315, 4.752, -13.566], [-0.021, 4.709, -13.529], [-10.389, 2.962, -13.526], [-4.154, 4.287, -13.501], [-1.874, 2.777, -13.504], [-6.453, 2.805, -13.503], [-4.153, 5.82, -11.486], [-0.018, 5.971, -11.411], [-8.291, 5.975, -11.419], [-10.386, 1.413, -11.407], [-2.116, 1.319, -11.379], [-6.194, 1.325, -11.388], [-8.309, 4.564, -9.363], [-12.459, 4.563, -9.356], [-4.156, 4.56, -9.345], [-2.085, 2.971, -9.34], [-6.223, 2.968, -9.341], [-10.384, 2.975, -9.32], [-8.305, 5.915, -7.275], [-12.464, 5.916, -7.272], [-4.153, 5.93, -7.268], [-2.073, 1.365, -7.268], [-6.234, 1.364, -7.268], [-10.384, 1.357, -7.265], [-8.308, 4.557, -5.193], [-10.385, 2.96, -5.193], [-4.154, 4.557, -5.193], [-6.231, 2.96, -5.193], [-12.462, 4.557, -5.193], [-2.077, 2.96, -5.193], [-8.308, 0.0, -3.116], [-10.385, 1.363, -3.116], [-4.154, 0.0, -3.116], [-6.231, 1.363, -3.116], [-12.462, 0.0, -3.116], [-2.077, 1.363, -3.116], [-8.308, 4.557, -1.038], [-10.385, 2.96, -1.038], [-4.154, 4.557, -1.038], [-6.231, 2.96, -1.038], [-12.462, 4.557, -1.038], [-2.077, 2.96, -1.038], [-8.308, 0.0, 1.038], [-10.385, 1.363, 1.038], [-4.154, 0.0, 1.038], [-6.231, 1.363, 1.038], [-12.462, 0.0, 1.038], [-2.077, 1.363, 1.038], [-8.308, 4.557, 3.116], [-10.385, 2.96, 3.116], [-4.154, 4.557, 3.116], [-6.231, 2.96, 3.116], [-12.462, 4.557, 3.116], [-2.077, 2.96, 3.116], [-8.308, 0.0, 5.193], [-10.385, 1.363, 5.193], [-4.154, 0.0, 5.193], [-6.231, 1.363, 5.193], [-12.462, 0.0, 5.193], [-2.077, 1.363, 5.193], [-4.162, 4.555, 7.272], [-12.466, 4.564, 7.278], [-8.314, 4.566, 7.284], [-10.39, 2.979, 7.25], [-6.231, 2.964, 7.267], [-2.09, 2.968, 7.265], [-8.3, 5.97, 9.346], [-0.028, 5.966, 9.338], [-4.163, 5.817, 9.414], [-6.204, 1.322, 9.316], [-2.124, 1.316, 9.305], [-10.396, 1.408, 9.331], [-4.166, 4.283, 11.429], [-0.028, 4.706, 11.458], [-8.329, 4.748, 11.496], [-6.465, 2.8, 11.432], [-1.883, 2.774, 11.431], [-10.4, 2.952, 11.453], [-4.132, 5.034, 13.788], [-0.901, 5.051, 13.834], [-7.361, 5.052, 13.855], [-7.222, 2.042, 13.82], [-1.054, 2.038, 13.811], [-10.358, 2.043, 13.858], [-10.346, 5.044, 14.027], [-4.125, 2.083, 14.021], [-5.697, 0.544, 15.334], [-2.562, 0.537, 15.338], [-5.698, 3.589, 15.384], [-2.56, 3.59, 15.383], [-11.93, 0.637, 15.378], [-8.795, 0.643, 15.4], [-11.933, 3.571, 15.402], [-8.792, 3.569, 15.419], [-7.216, 2.084, 16.886], [-1.041, 2.082, 16.878], [-4.128, 2.075, 16.878], [-4.131, 5.031, 16.902], [-10.369, 2.092, 16.915], [-10.366, 5.044, 16.93], [-1.004, 5.038, 16.911], [-7.256, 5.04, 16.915], [-2.568, 3.554, 18.428], [-11.916, 3.557, 18.447], [-8.813, 3.557, 18.45], [-5.693, 3.555, 18.43], [-2.57, 0.602, 18.409], [-11.924, 0.602, 18.436], [-8.806, 0.602, 18.44], [-5.691, 0.602, 18.41], [-4.131, 5.042, 19.919], [-1.017, 5.039, 19.931], [-10.363, 5.042, 19.942], [-7.249, 5.039, 19.93], [-4.131, 2.075, 19.912], [-1.017, 2.078, 19.93], [-10.363, 2.075, 19.948], [-7.249, 2.078, 19.931], [-2.582, 3.556, 21.411], [-11.925, 3.554, 21.43], [-8.8, 3.553, 21.432], [-5.684, 3.556, 21.413], [-2.574, 0.601, 21.42], [-11.923, 0.601, 21.45], [-8.803, 0.601, 21.451], [-5.693, 0.602, 21.424]]}}, {"contact_face": "(110)", "contact_strains_percent": [-2.2, -2.9], "area_angstrom2": 73.8, "formula": "As35Ga60In18Ir37", "electron_barrier_eV": 0.04, "hole_barrier_eV": 0.48, "interface_energy_J_per_m2": 0.68, "rough_electron_barriers_at_the_semiconductors_upper_and_lower_faces_from_the_field_in_its_middle_eV": [-0.21, 0.29], "k_mesh": [4, 4, 1], "largest_force_eV_per_angstrom": 0.068, "relaxation_settled": true, "thickest_mixed_layer_angstrom": 0.0, "contact_atoms": 78, "contact_atoms_over_3.6_angstrom_from_the_semiconductors": 55, "structure_from_the_learned_potential": {"lattice_angstrom": [[4.154, 5.92, 0.0], [-8.308, 5.92, 0.0], [-0.936, 2.282, 40.317]], "species": ["Ga", "Ga", "Ga", "Ga", "Ga", "Ga", "Ir", "Ir", "Ir", "Ir", "Ir", "Ir", "Ir", "Ga", "Ga", "Ga", "Ga", "Ga", "Ga", "As", "As", "Ga", "Ga", "As", "As", "In", "As", "In", "As", "In", "Ga", "Ga", "Ga", "As", "As", "As", "As", "In", "As", "In", "As", "In", "Ga", "As", "Ga", "As", "Ga", "As", "As", "In", "As", "In", "As", "In", "Ga", "As", "Ga", "As", "Ga", "As", "As", "In", "As", "In", "As", "In", "Ga", "As", "Ga", "As", "Ga", "As", "As", "As", "As", "In", "In", "In", "Ga", "Ga", "As", "Ga", "As", "As", "In", "As", "In", "As", "In", "Ga", "Ir", "Ir", "Ir", "Ga", "Ga", "Ga", "Ga", "Ir", "Ga", "Ga", "Ir", "Ir", "Ir", "Ir", "Ir", "Ir", "Ir", "Ga", "Ir", "Ga", "Ga", "Ga", "Ga", "Ga", "Ir", "Ir", "Ir", "Ir", "Ir", "Ir", "Ga", "Ga", "Ga", "Ga", "Ga", "Ga", "Ir", "Ir", "Ir", "Ir", "Ir", "Ir", "Ga", "Ga", "Ga", "Ga", "Ga", "Ga", "Ir", "Ir", "Ir", "Ir", "Ir", "Ir", "Ga", "Ga", "Ga", "Ga", "Ga", "Ga"], "cartesian_positions_angstrom": [[0.442, 5.412, -15.502], [-2.444, 4.442, -15.474], [-1.029, 9.374, -15.467], [3.107, 6.393, -15.393], [-6.575, 7.358, -15.396], [-3.768, 8.356, -15.358], [-1.731, 6.899, -15.562], [-0.322, 2.882, -15.429], [1.03, 7.906, -15.394], [-3.107, 10.838, -15.384], [2.48, 3.861, -15.271], [-4.517, 5.933, -15.188], [-0.888, 4.963, -13.456], [-4.513, 10.458, -13.257], [-0.344, 7.454, -13.308], [-1.928, 2.712, -13.232], [1.008, 3.25, -13.211], [-2.951, 6.42, -13.211], [-5.878, 5.256, -13.132], [-2.094, 8.724, -12.087], [-6.612, 7.323, -11.677], [0.074, 5.474, -11.317], [3.88, 5.9, -11.21], [1.841, 7.279, -11.213], [-4.107, 4.882, -9.538], [-1.909, 9.078, -9.425], [-4.19, 10.417, -9.245], [-6.195, 8.705, -9.384], [0.017, 4.422, -9.174], [-2.267, 3.1, -9.209], [-4.115, 5.876, -7.318], [-4.184, 11.833, -7.239], [-0.008, 5.967, -7.222], [-2.06, 7.348, -7.375], [2.065, 7.288, -7.25], [-6.227, 7.218, -7.246], [-4.154, 4.557, -5.193], [-2.077, 8.88, -5.193], [-4.154, 10.478, -5.193], [-6.231, 8.88, -5.193], [0.0, 4.557, -5.193], [-2.077, 2.96, -5.193], [-4.154, 5.92, -3.116], [-2.077, 7.283, -3.116], [-8.308, 5.92, -3.116], [-6.231, 7.283, -3.116], [0.0, 5.92, -3.116], [2.077, 7.283, -3.116], [-4.154, 4.557, -1.038], [-2.077, 8.88, -1.038], [-4.154, 10.478, -1.038], [-6.231, 8.88, -1.038], [0.0, 4.557, -1.038], [-2.077, 2.96, -1.038], [-4.154, 5.92, 1.038], [-2.077, 7.283, 1.038], [-8.308, 5.92, 1.038], [-6.231, 7.283, 1.038], [-0.0, 5.92, 1.038], [2.077, 7.283, 1.038], [-4.154, 4.557, 3.116], [-2.077, 8.88, 3.116], [-4.154, 10.478, 3.116], [-6.231, 8.88, 3.116], [0.0, 4.557, 3.116], [-2.077, 2.96, 3.116], [-4.154, 5.92, 5.193], [-2.077, 7.283, 5.193], [-8.308, 5.92, 5.193], [-6.231, 7.283, 5.193], [-0.0, 5.92, 5.193], [2.077, 7.283, 5.193], [0.013, 4.493, 7.172], [-4.17, 4.522, 7.231], [-4.133, 10.515, 7.347], [-6.188, 8.889, 7.284], [-2.089, 8.869, 7.273], [-2.084, 2.932, 7.29], [0.023, 5.763, 9.231], [-4.237, 5.912, 9.238], [-2.053, 7.124, 9.249], [-4.189, 11.837, 9.486], [2.019, 7.272, 9.423], [-6.267, 7.373, 9.477], [0.407, 4.189, 11.316], [-4.398, 4.682, 11.347], [-1.963, 8.342, 11.513], [-4.086, 10.33, 11.563], [-2.418, 2.824, 11.583], [-5.352, 7.99, 11.671], [2.242, 4.059, 13.237], [-4.782, 6.231, 13.412], [-0.608, 3.324, 13.721], [2.802, 6.649, 13.789], [-6.955, 7.624, 13.795], [0.17, 5.78, 13.825], [-2.651, 4.844, 13.82], [-3.468, 11.125, 13.836], [-1.244, 9.718, 13.955], [-4.002, 8.618, 14.014], [-1.906, 7.248, 13.959], [0.86, 8.203, 14.06], [-5.44, 8.163, 16.087], [0.13, 1.274, 16.093], [-1.249, 5.229, 16.118], [-4.04, 4.277, 16.138], [1.514, 6.169, 16.188], [0.841, 3.757, 15.845], [-2.68, 9.213, 16.178], [-6.097, 5.726, 15.932], [-4.78, 10.642, 15.98], [-3.351, 6.701, 16.005], [-1.916, 2.765, 16.067], [-0.569, 7.701, 16.114], [-3.348, 11.155, 18.286], [0.808, 8.199, 18.331], [2.19, 4.223, 18.295], [-4.724, 6.212, 18.286], [-1.96, 7.213, 18.281], [-0.57, 3.241, 18.262], [-6.813, 7.685, 18.265], [-2.636, 4.737, 18.274], [2.892, 6.702, 18.291], [-4.056, 8.678, 18.279], [-1.263, 9.681, 18.291], [0.12, 5.712, 18.286], [-2.655, 9.179, 20.456], [1.502, 6.216, 20.477], [-5.422, 8.185, 20.457], [-4.033, 4.243, 20.461], [-1.262, 5.221, 20.446], [0.117, 1.281, 20.487], [-6.118, 5.723, 20.455], [-1.944, 2.762, 20.466], [-4.736, 10.654, 20.459], [-3.347, 6.706, 20.443], [-0.573, 7.693, 20.459], [0.813, 3.745, 20.468], [-1.951, 7.18, 22.572], [2.191, 4.238, 22.65], [-4.73, 6.229, 22.62], [0.822, 8.182, 22.638], [-0.577, 3.258, 22.637], [-3.348, 11.15, 22.626], [-1.254, 9.665, 22.652], [2.888, 6.7, 22.74], [-4.066, 8.671, 22.69], [-2.655, 4.734, 22.692], [0.126, 5.719, 22.721], [-6.799, 7.702, 22.737]]}, "structure_relaxed_in_r2scan": {"lattice_angstrom": [[4.154, 5.92, 0.0], [-8.308, 5.92, 0.0], [-0.918, 2.309, 40.326]], "species": ["Ga", "Ga", "Ga", "Ga", "Ga", "Ga", "Ir", "Ir", "Ir", "Ir", "Ir", "Ir", "Ir", "Ga", "Ga", "Ga", "Ga", "Ga", "Ga", "As", "As", "Ga", "Ga", "As", "As", "In", "As", "In", "As", "In", "Ga", "Ga", "Ga", "As", "As", "As", "As", "In", "As", "In", "As", "In", "Ga", "As", "Ga", "As", "Ga", "As", "As", "In", "As", "In", "As", "In", "Ga", "As", "Ga", "As", "Ga", "As", "As", "In", "As", "In", "As", "In", "Ga", "As", "Ga", "As", "Ga", "As", "As", "As", "As", "In", "In", "In", "Ga", "Ga", "As", "Ga", "As", "As", "In", "As", "In", "As", "In", "Ga", "Ir", "Ir", "Ir", "Ga", "Ga", "Ga", "Ga", "Ir", "Ga", "Ga", "Ir", "Ir", "Ir", "Ir", "Ir", "Ir", "Ir", "Ga", "Ir", "Ga", "Ga", "Ga", "Ga", "Ga", "Ir", "Ir", "Ir", "Ir", "Ir", "Ir", "Ga", "Ga", "Ga", "Ga", "Ga", "Ga", "Ir", "Ir", "Ir", "Ir", "Ir", "Ir", "Ga", "Ga", "Ga", "Ga", "Ga", "Ga", "Ir", "Ir", "Ir", "Ir", "Ir", "Ir", "Ga", "Ga", "Ga", "Ga", "Ga", "Ga"], "cartesian_positions_angstrom": [[0.467, 5.427, -15.373], [-2.446, 4.426, -15.435], [-1.056, 9.351, -15.449], [3.121, 6.411, -15.348], [-6.575, 7.367, -15.334], [-3.75, 8.346, -15.264], [-1.742, 6.874, -15.584], [-0.31, 2.902, -15.451], [1.024, 7.901, -15.416], [-3.112, 10.843, -15.387], [2.493, 3.887, -15.331], [-4.53, 5.915, -15.344], [-0.928, 4.942, -13.41], [-4.506, 10.411, -13.262], [-0.443, 7.437, -13.34], [-1.996, 2.707, -13.24], [1.018, 3.292, -13.225], [-3.079, 6.198, -13.194], [-5.842, 5.264, -13.172], [-2.098, 8.783, -12.098], [-6.606, 7.328, -11.727], [0.132, 5.468, -11.314], [3.891, 5.892, -11.223], [1.855, 7.279, -11.224], [-4.097, 4.895, -9.522], [-1.898, 9.1, -9.418], [-4.188, 10.422, -9.233], [-6.181, 8.692, -9.399], [0.036, 4.415, -9.162], [-2.25, 3.112, -9.233], [-4.104, 5.872, -7.308], [-4.187, 11.846, -7.236], [0.001, 5.965, -7.224], [-2.055, 7.352, -7.372], [2.065, 7.303, -7.259], [-6.218, 7.218, -7.246], [-4.154, 4.557, -5.193], [-2.077, 8.88, -5.193], [-4.154, 10.478, -5.193], [-6.231, 8.88, -5.193], [0.0, 4.557, -5.193], [-2.077, 2.96, -5.193], [-4.154, 5.92, -3.116], [-2.077, 7.283, -3.116], [-8.308, 5.92, -3.116], [-6.231, 7.283, -3.116], [0.0, 5.92, -3.116], [2.077, 7.283, -3.116], [-4.154, 4.557, -1.038], [-2.077, 8.88, -1.038], [-4.154, 10.478, -1.038], [-6.231, 8.88, -1.038], [0.0, 4.557, -1.038], [-2.077, 2.96, -1.038], [-4.154, 5.92, 1.038], [-2.077, 7.283, 1.038], [-8.308, 5.92, 1.038], [-6.231, 7.283, 1.038], [0.0, 5.92, 1.038], [2.077, 7.283, 1.038], [-4.154, 4.557, 3.116], [-2.077, 8.88, 3.116], [-4.154, 10.478, 3.116], [-6.231, 8.88, 3.116], [0.0, 4.557, 3.116], [-2.077, 2.96, 3.116], [-4.154, 5.92, 5.193], [-2.077, 7.283, 5.193], [-8.308, 5.92, 5.193], [-6.231, 7.283, 5.193], [0.0, 5.92, 5.193], [2.077, 7.283, 5.193], [0.008, 4.488, 7.16], [-4.162, 4.492, 7.201], [-4.141, 10.512, 7.33], [-6.194, 8.884, 7.279], [-2.1, 8.852, 7.286], [-2.073, 2.908, 7.31], [0.028, 5.757, 9.228], [-4.239, 5.876, 9.198], [-2.063, 7.097, 9.241], [-4.204, 11.81, 9.477], [2.022, 7.262, 9.447], [-6.267, 7.316, 9.42], [0.32, 4.173, 11.317], [-4.399, 4.65, 11.289], [-2.005, 8.395, 11.476], [-4.106, 10.306, 11.519], [-2.431, 2.828, 11.621], [-5.397, 7.944, 11.627], [2.263, 3.997, 13.138], [-4.75, 6.179, 13.339], [-0.605, 3.342, 13.756], [2.791, 6.62, 13.787], [-6.956, 7.612, 13.777], [0.206, 5.772, 13.821], [-2.653, 4.825, 13.878], [-3.475, 11.123, 13.791], [-1.215, 9.702, 13.953], [-4.025, 8.581, 14.015], [-1.896, 7.258, 13.942], [0.891, 8.177, 14.114], [-5.416, 8.178, 16.137], [0.159, 1.312, 16.115], [-1.239, 5.236, 16.155], [-4.044, 4.289, 16.176], [1.519, 6.224, 16.286], [0.927, 3.817, 15.751], [-2.68, 9.25, 16.182], [-6.079, 5.756, 15.869], [-4.787, 10.684, 15.954], [-3.338, 6.717, 16.017], [-1.892, 2.787, 16.103], [-0.571, 7.715, 16.13], [-3.338, 11.197, 18.32], [0.798, 8.235, 18.391], [2.198, 4.262, 18.351], [-4.706, 6.233, 18.329], [-1.952, 7.232, 18.303], [-0.57, 3.257, 18.304], [-6.802, 7.721, 18.264], [-2.638, 4.756, 18.294], [2.9, 6.734, 18.323], [-4.049, 8.714, 18.279], [-1.267, 9.713, 18.3], [0.12, 5.73, 18.314], [-2.647, 9.203, 20.459], [1.498, 6.239, 20.529], [-5.413, 8.207, 20.476], [-4.035, 4.265, 20.528], [-1.261, 5.231, 20.45], [0.115, 1.311, 20.511], [-6.116, 5.752, 20.479], [-1.952, 2.781, 20.509], [-4.73, 10.681, 20.481], [-3.338, 6.728, 20.477], [-0.575, 7.712, 20.5], [0.82, 3.766, 20.501], [-1.95, 7.19, 22.604], [2.196, 4.257, 22.661], [-4.736, 6.248, 22.648], [0.814, 8.197, 22.705], [-0.582, 3.274, 22.667], [-3.346, 11.175, 22.636], [-1.264, 9.678, 22.679], [2.897, 6.718, 22.764], [-4.056, 8.698, 22.689], [-2.647, 4.755, 22.719], [0.131, 5.734, 22.747], [-6.806, 7.727, 22.738]]}}, {"contact_face": "(110)", "contact_strains_percent": [-2.2, -2.9], "area_angstrom2": 49.2, "formula": "As26Ga40In14Ir20", "electron_barrier_eV": -0.37, "hole_barrier_eV": 0.88, "interface_energy_J_per_m2": 0.87, "k_mesh": [4, 4, 1], "largest_force_eV_per_angstrom": 0.061, "relaxation_settled": true, "thickest_mixed_layer_angstrom": 0.0, "contact_atoms": 48, "contact_atoms_over_3.6_angstrom_from_the_semiconductors": 40, "structure_from_the_learned_potential": {"lattice_angstrom": [[4.154, 5.92, 0.0], [-4.154, 5.92, 0.0], [1.907, 2.947, 42.754]], "species": ["Ga", "Ga", "Ga", "Ga", "Ir", "Ir", "Ir", "Ir", "Ga", "Ga", "Ga", "Ga", "In", "In", "As", "As", "Ga", "Ga", "As", "As", "As", "As", "In", "In", "Ga", "Ga", "As", "As", "As", "In", "As", "In", "Ga", "As", "Ga", "As", "As", "In", "As", "In", "Ga", "As", "Ga", "As", "As", "In", "As", "In", "Ga", "As", "Ga", "As", "As", "As", "In", "In", "Ga", "Ga", "As", "As", "As", "As", "In", "In", "Ga", "Ga", "Ga", "Ga", "Ir", "Ir", "Ir", "Ir", "Ga", "Ga", "Ga", "Ga", "Ir", "Ga", "Ir", "Ga", "Ir", "Ga", "Ir", "Ga", "Ir", "Ga", "Ir", "Ga", "Ir", "Ga", "Ir", "Ga", "Ir", "Ga", "Ir", "Ga", "Ir", "Ga", "Ir", "Ga"], "cartesian_positions_angstrom": [[-2.63, 7.989, -18.06], [1.524, 7.989, -18.06], [-2.585, 5.013, -18.01], [1.569, 5.013, -18.01], [-0.516, 3.546, -17.76], [-0.516, 9.467, -17.76], [3.669, 6.489, -17.728], [-0.485, 6.489, -17.728], [-1.079, 2.022, -15.83], [-1.079, 7.942, -15.83], [-0.328, 10.941, -15.759], [-0.328, 5.021, -15.759], [2.068, 8.724, -13.563], [-2.087, 8.724, -13.563], [0.004, 4.492, -13.428], [0.004, 10.412, -13.428], [0.014, 11.856, -11.394], [0.013, 5.936, -11.394], [2.086, 7.27, -11.416], [-2.069, 7.271, -11.416], [0.004, 4.551, -9.348], [0.004, 10.471, -9.348], [2.081, 8.888, -9.336], [-2.073, 8.887, -9.336], [0.003, 5.922, -7.26], [0.003, 11.842, -7.26], [2.081, 7.282, -7.276], [-2.073, 7.281, -7.275], [0.0, 10.478, -5.193], [-2.077, 8.88, -5.193], [0.0, 4.557, -5.193], [-2.077, 2.96, -5.193], [-4.154, 5.92, -3.116], [-2.077, 7.283, -3.116], [0.0, 5.92, -3.116], [2.077, 7.283, -3.116], [0.0, 10.478, -1.038], [-2.077, 8.88, -1.038], [0.0, 4.557, -1.038], [-2.077, 2.96, -1.038], [-4.154, 5.92, 1.038], [-2.077, 7.283, 1.038], [0.0, 5.92, 1.038], [2.077, 7.283, 1.038], [0.0, 10.478, 3.116], [-2.077, 8.88, 3.116], [0.0, 4.557, 3.116], [-2.077, 2.96, 3.116], [-4.154, 5.92, 5.193], [-2.077, 7.283, 5.193], [0.0, 5.92, 5.193], [2.077, 7.283, 5.193], [-0.002, 10.469, 7.278], [-0.002, 4.549, 7.278], [-2.081, 8.883, 7.259], [2.074, 8.883, 7.259], [-0.014, 11.854, 9.325], [-0.014, 5.933, 9.325], [2.069, 7.271, 9.343], [-2.084, 7.271, 9.343], [-0.01, 10.411, 11.362], [-0.01, 4.491, 11.362], [2.077, 8.724, 11.488], [-2.077, 8.724, 11.488], [0.339, 5.017, 13.688], [0.34, 10.937, 13.688], [1.083, 7.931, 13.751], [1.083, 2.011, 13.751], [-3.646, 6.483, 15.66], [0.508, 6.483, 15.66], [0.536, 9.462, 15.688], [0.536, 3.542, 15.688], [2.608, 5.005, 15.914], [-1.546, 5.005, 15.914], [2.653, 7.983, 15.961], [-1.501, 7.983, 15.961], [-1.325, 3.538, 18.101], [0.754, 2.053, 18.088], [-1.317, 6.488, 18.083], [0.753, 5.011, 18.084], [-1.325, 9.458, 18.101], [0.754, 7.973, 18.088], [2.837, 6.488, 18.083], [0.753, 10.932, 18.084], [0.942, 9.452, 20.334], [3.025, 7.971, 20.323], [-3.201, 6.492, 20.324], [-1.128, 5.012, 20.336], [0.942, 3.531, 20.334], [-1.129, 7.971, 20.323], [0.953, 6.492, 20.324], [3.026, 5.012, 20.336], [-0.934, 9.445, 22.573], [1.156, 7.97, 22.584], [3.231, 6.496, 22.556], [1.154, 10.932, 22.575], [-0.934, 3.525, 22.573], [1.156, 2.05, 22.584], [-0.923, 6.496, 22.556], [1.154, 5.012, 22.575]]}, "structure_relaxed_in_r2scan": {"lattice_angstrom": [[4.154, 5.92, 0.0], [-4.154, 5.92, 0.0], [2.013, 2.937, 42.838]], "species": ["Ga", "Ga", "Ga", "Ga", "Ir", "Ir", "Ir", "Ir", "Ga", "Ga", "Ga", "Ga", "In", "In", "As", "As", "Ga", "Ga", "As", "As", "As", "As", "In", "In", "Ga", "Ga", "As", "As", "As", "In", "As", "In", "Ga", "As", "Ga", "As", "As", "In", "As", "In", "Ga", "As", "Ga", "As", "As", "In", "As", "In", "Ga", "As", "Ga", "As", "As", "As", "In", "In", "Ga", "Ga", "As", "As", "As", "As", "In", "In", "Ga", "Ga", "Ga", "Ga", "Ir", "Ir", "Ir", "Ir", "Ga", "Ga", "Ga", "Ga", "Ir", "Ga", "Ir", "Ga", "Ir", "Ga", "Ir", "Ga", "Ir", "Ga", "Ir", "Ga", "Ir", "Ga", "Ir", "Ga", "Ir", "Ga", "Ir", "Ga", "Ir", "Ga", "Ir", "Ga"], "cartesian_positions_angstrom": [[-2.637, 8.028, -18.144], [1.517, 8.028, -18.144], [-2.586, 5.044, -18.08], [1.568, 5.044, -18.08], [-0.528, 3.571, -17.721], [-0.528, 9.492, -17.721], [3.724, 6.519, -17.706], [-0.431, 6.519, -17.706], [-1.142, 2.018, -15.837], [-1.142, 7.939, -15.837], [-0.342, 10.986, -15.754], [-0.342, 5.066, -15.754], [2.052, 8.73, -13.563], [-2.102, 8.73, -13.563], [-0.011, 4.491, -13.418], [-0.011, 10.411, -13.418], [-0.008, 11.851, -11.398], [-0.007, 5.931, -11.398], [2.066, 7.271, -11.404], [-2.088, 7.271, -11.404], [-0.005, 4.559, -9.339], [-0.005, 10.479, -9.339], [2.072, 8.882, -9.344], [-2.082, 8.882, -9.344], [-0.001, 5.918, -7.264], [-0.001, 11.838, -7.264], [2.076, 7.284, -7.27], [-2.078, 7.284, -7.27], [0.0, 10.478, -5.193], [-2.077, 8.88, -5.193], [0.0, 4.557, -5.193], [-2.077, 2.96, -5.193], [-4.154, 5.92, -3.116], [-2.077, 7.283, -3.116], [0.0, 5.92, -3.116], [2.077, 7.283, -3.116], [0.0, 10.478, -1.038], [-2.077, 8.88, -1.038], [0.0, 4.557, -1.038], [-2.077, 2.96, -1.038], [-4.154, 5.92, 1.038], [-2.077, 7.283, 1.038], [0.0, 5.92, 1.038], [2.077, 7.283, 1.038], [0.0, 10.478, 3.116], [-2.077, 8.88, 3.116], [0.0, 4.557, 3.116], [-2.077, 2.96, 3.116], [-4.154, 5.92, 5.193], [-2.077, 7.283, 5.193], [0.0, 5.92, 5.193], [2.077, 7.283, 5.193], [0.003, 10.474, 7.261], [0.003, 4.554, 7.261], [-2.075, 8.877, 7.271], [2.079, 8.877, 7.271], [0.001, 11.843, 9.321], [0.001, 5.923, 9.321], [2.082, 7.262, 9.327], [-2.072, 7.262, 9.327], [0.001, 10.4, 11.34], [0.001, 4.479, 11.34], [2.097, 8.72, 11.49], [-2.057, 8.72, 11.49], [0.321, 5.038, 13.683], [0.321, 10.959, 13.683], [1.149, 7.936, 13.769], [1.149, 2.016, 13.769], [-3.733, 6.502, 15.624], [0.421, 6.502, 15.624], [0.525, 9.477, 15.654], [0.525, 3.557, 15.654], [2.576, 5.027, 15.999], [-1.578, 5.027, 15.999], [2.631, 8.011, 16.067], [-1.523, 8.011, 16.067], [-1.155, 3.564, 18.235], [0.888, 2.079, 18.102], [-1.161, 6.52, 18.242], [0.886, 5.048, 18.064], [-1.155, 9.484, 18.235], [0.888, 7.999, 18.102], [2.993, 6.52, 18.242], [0.886, 10.969, 18.064], [0.988, 9.488, 20.368], [3.067, 8.004, 20.375], [-3.162, 6.528, 20.377], [-1.087, 5.043, 20.378], [0.988, 3.568, 20.368], [-1.087, 8.004, 20.375], [0.992, 6.528, 20.377], [3.067, 5.043, 20.378], [-1.006, 9.48, 22.521], [1.097, 8.008, 22.666], [3.136, 6.523, 22.522], [1.096, 10.96, 22.634], [-1.006, 3.56, 22.521], [1.097, 2.088, 22.666], [-1.018, 6.523, 22.522], [1.096, 5.04, 22.634]]}}], "notes_on_the_results": {"notes": ["at electron barriers under 0.17 eV the Fermi level is inside r²SCAN's own conduction band, whose electrons may hold the barrier up", "the search could add or remove atoms at the chemical potentials given, as if from a reservoir, and the interface energy includes what that gained; had the two crystals been their only source, with pure elements left over or the alloy's proportions shifted, the same cells would give 1.16 J/m², or less if those elements reacted in turn", "the calculated gap is 0.2 to 0.4 eV narrower than the measured one"]}, "run_times": ["structure search with the learned potential PET-MAD, 3 runs (100 to 150 atoms): 454 to 642 s each on 16 vCPUs (Intel Xeon).", "r²SCAN relaxation of a contact's cell in our DFT code, 2 runs (150 atoms): 174 to 242 s each on 32 vCPUs (AMD EPYC, Intel Xeon).", "r²SCAN single point of a contact's cell in our DFT code, 3 runs (100 to 150 atoms): 117 to 638 s each on 32 vCPUs (Intel Xeon).", "r²SCAN single point of the bulk semiconductor in our DFT code (4 atoms): 14 s on 16 vCPUs (Intel Xeon).", "r²SCAN single points of the bulk references in our DFT code, 3 runs (1 to 4 atoms): 6 to 9 s each on 8 vCPUs (AMD EPYC, Intel Xeon).", "r²SCAN single points of the bulk references in our DFT code, 3 runs (1 to 4 atoms): 5 to 7 s each on 16 vCPUs (AMD EPYC).", "r²SCAN relaxation of a contact's cell in our DFT code (100 atoms): 244 s on 16 vCPUs (Intel Xeon)."]}